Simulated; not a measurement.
{"material": "amorphous La₈₅Ta₉Hf₆ oxide", "family": "amorphous high-κ oxides", "design": {"base": "La", "second": "Hf", "second_percent": 6, "third": "Ta", "third_percent": 9, "fourth": null, "fourth_percent": 0, "nitrogen": 0}, "nominal_atomic_percent": {"Hf": 2.29, "La": 32.44, "O": 61.83, "Ta": 3.44}, "method": "One cell of this glass, which learned potentials quenched from the melt and DFT then relaxed. One cell's values scatter about the glass's. Springs kept the hot anions from pairing. So fast a quench leaves more disorder than a real glass has, and the composition may really crystallise or unmix. VASP then calculated the cells in r²SCAN+rVV10 at one k-point, without spin. A cell counts as relaxed if no force is over 0.15 eV/Å. A learned potential proposes how the ions follow a strain or a field, and directions in which it slides are pinned. That can leave one cell's modulus a fifth too high. The moduli are Voigt's averages, an upper bound. Neighbours are counted within 1.32 times the cation's usual distance to its three nearest anions, and their means are over the cations. The mean bond length averages each kind of bond's median. The formation energy is from the elements' crystals and molecules, whose runs had their own cutoff and k-meshes, with no correction. The electrons' responses are plain r²SCAN's. The spectrum is of independent electrons on a finer mesh, with the empty bands raised by HSE06's shift. Tauc's line is fitted where α is 30,000 to 200,000 per cm, and no gap is given where it ends well below the cells' lowest transitions. The index is at 633 nm, from ε∞ in a finite field, with that spectrum's dispersion.", "check_against_measurements": {"summary": "Against measurements on dense films and bulk glasses of oxides and oxynitrides, this method's mean error, and its root-mean-square error in a change, were: density 1% low and 5% (45 cases); Young's modulus 18% low and 21% (29 cases); index 1% high and 3% (34 cases); dielectric constant κ 3% low and 37% (76 cases); Tauc gap 13% low and 23% (31 cases, and 1 with no value). Over amorphous materials of all sorts, they were 1% high and 2% for 50 bond lengths, and 1% high and 13% for 53 coordination numbers. No formation energy or thermal conductivity was compared.", "properties": {"density": {"bar": "met", "least_change_taken_as_resolved": "12%"}, "Young's modulus": {"bar": "missed, with an error in a change of 21% (23% among films), against a bar of 11% and 64% for predicting no change", "least_change_taken_as_resolved": "26%"}, "refractive index": {"bar": "missed, with an error in a change of 4.1% among films, against a bar of 3.5% and 19% for predicting no change", "least_change_taken_as_resolved": "7%"}, "dielectric constant κ": {"bar": "missed, with an error in a change of 37% (45% among films), against a bar of 15% and 90% for predicting no change", "least_change_taken_as_resolved": "57%"}, "Tauc gap": {"bar": "missed, with an error in a change of 23%, against a bar of 9% and 39% for predicting no change", "least_change_taken_as_resolved": "26%"}, "mean bond length": {"bar": "missed, with an error in a change of 2.7% among films, against a bar of 2% and 22% for predicting no change", "least_change_taken_as_resolved": "4%"}, "mean coordination number": {"bar": "missed, with an error in a change of 13% (15% among films), against a bar of 10% and 69% for predicting no change", "least_change_taken_as_resolved": "17%"}}}, "known_limit": "In the comparison with measurements, five of nine films with much La or Zr had a calculated κ of 1.6 to 1.8 times the measured one, though two of LaLuO₃ had a third too little. So a rise in κ that comes from adding either may not be real.", "atoms_in_the_cell": {"Hf": 2, "La": 32, "O": 62, "Ta": 4}, "density_g_per_cm3": 6.733, "youngs_modulus_gpa": 78.183, "mean_coordination": 6.474, "mean_bond_length_angstrom": 2.409, "formation_energy_ev_per_atom": -3.626, "static_dielectric_constant": 25.79, "refractive_index": 2.101, "tauc_gap_ev": 5.048, "bulk_modulus_gpa": 89.458, "shear_modulus_gpa": 28.864, "electronic_dielectric_constant": 4.268, "hse06_gap_between_levels_at_gamma_ev": 4.77, "failures": [], "structure_from_the_learned_potential": {"cubic_cell_side_angstrom": 11.775, "positions_angstrom": {"Hf": [[1.711, 7.355, 1.918], [7.711, 3.22, 3.883]], "La": [[5.525, 6.604, 3.113], [9.722, 0.909, 2.081], [9.87, 0.245, 5.902], [7.078, 7.057, 10.284], [1.628, 3.33, 8.759], [1.847, 0.841, 0.128], [4.261, 0.31, 8.529], [11.456, 9.606, 11.661], [10.384, 5.31, 4.747], [9.318, 6.795, 1.548], [6.7, 11.717, 4.172], [1.223, 7.244, 9.631], [11.564, 4.486, 0.102], [10.262, 1.424, 10.295], [5.645, 0.86, 0.544], [0.701, 11.216, 8.583], [1.52, 1.007, 5.26], [8.569, 8.595, 4.585], [1.943, 5.507, 5.7], [3.636, 10.12, 3.024], [9.989, 5.074, 8.391], [7.615, 10.94, 9.746], [7.424, 2.135, 7.475], [2.396, 9.072, 6.322], [3.941, 9.359, 11.401], [7.09, 5.596, 6.358], [6.148, 9.26, 6.88], [10.064, 8.679, 7.894], [3.869, 5.513, 11.647], [11.667, 9.685, 3.716], [7.487, 3.906, 0.411], [4.473, 3.296, 5.404]], "O": [[2.379, 6.612, 7.711], [7.883, 10.553, 5.721], [2.551, 11.3, 7.112], [6.294, 11.519, 7.854], [0.754, 8.932, 7.92], [8.696, 10.557, 2.894], [4.118, 8.493, 7.741], [7.898, 4.249, 8.177], [7.07, 2.166, 2.163], [6.559, 7.577, 5.135], [6.378, 2.033, 5.204], [10.461, 10.43, 9.677], [9.184, 6.807, 6.412], [10.75, 7.071, 9.403], [6.018, 10.664, 2.103], [7.985, 11.529, 0.347], [6.251, 4.604, 4.278], [11.363, 0.036, 0.514], [9.724, 2.667, 0.392], [1.565, 7.487, 4.06], [2.37, 3.147, 6.442], [10.276, 7.412, 3.626], [4.815, 3.122, 0.02], [1.236, 2.87, 1.278], [7.834, 8.912, 8.754], [6.148, 4.782, 10.312], [10.587, 9.771, 5.799], [3.872, 4.766, 9.166], [3.388, 4.799, 3.838], [9.33, 9.001, 0.641], [5.16, 2.606, 7.896], [8.771, 1.441, 4.176], [11.685, 5.066, 6.726], [6.186, 6.881, 8.074], [11.341, 0.27, 3.971], [9.006, 0.805, 8.396], [2.204, 5.303, 1.598], [1.476, 5.023, 10.43], [0.809, 1.38, 9.917], [8.845, 5.631, 11.347], [1.917, 10.428, 10.571], [11.646, 6.81, 1.045], [11.048, 3.562, 9.704], [4.526, 7.218, 10.114], [6.649, 9.031, 11.594], [0.66, 4.088, 3.907], [1.232, 9.35, 1.821], [5.187, 11.136, 10.443], [2.313, 7.583, 11.682], [8.733, 3.896, 5.543], [3.789, 7.963, 2.09], [8.821, 4.582, 2.762], [2.945, 2.169, 3.516], [4.491, 5.509, 6.543], [7.452, 8.129, 2.435], [3.458, 2.096, 9.888], [0.015, 1.013, 6.933], [3.622, 11.459, 1.076], [6.012, 5.791, 1.073], [4.899, 10.278, 4.981], [1.887, 10.517, 4.511], [6.593, 1.976, 10.127]], "Ta": [[2.095, 3.726, 2.809], [7.637, 9.792, 1.323], [4.295, 6.507, 8.217], [5.145, 3.23, 9.809]]}}, "structure_relaxed_by_dft": {"cubic_cell_side_angstrom": 11.714, "positions_angstrom": {"Hf": [[1.692, 7.187, 1.895], [7.77, 3.202, 3.902]], "La": [[5.587, 6.582, 3.208], [9.665, 0.963, 2.075], [9.884, 0.288, 5.931], [7.14, 7.1, 10.194], [1.019, 3.047, 8.333], [1.582, 0.628, 0.352], [4.223, 0.517, 8.32], [11.344, 9.185, 11.491], [10.433, 5.215, 4.918], [9.094, 6.625, 1.637], [6.685, 11.683, 4.215], [1.202, 6.882, 9.428], [11.428, 4.37, 0.378], [10.016, 1.181, 10.156], [5.485, 0.941, 0.581], [0.855, 11.131, 8.625], [1.608, 1.001, 5.163], [8.672, 8.596, 4.562], [2.083, 5.465, 5.633], [3.703, 9.9, 2.911], [9.958, 5.176, 8.697], [7.32, 10.895, 9.705], [7.629, 2.417, 7.64], [2.317, 9.046, 6.212], [3.822, 9.33, 11.204], [7.137, 5.646, 6.403], [6.107, 9.247, 6.809], [10.044, 8.779, 7.851], [4.147, 5.681, 0.093], [11.609, 9.931, 3.38], [7.49, 3.792, 0.231], [4.568, 3.312, 5.389]], "O": [[2.441, 6.778, 7.465], [7.922, 10.492, 5.708], [2.561, 11.263, 6.965], [6.148, 11.449, 7.725], [0.765, 8.903, 7.903], [8.741, 10.508, 2.844], [4.079, 8.597, 7.776], [7.82, 4.622, 8.377], [7.063, 2.199, 2.179], [6.652, 7.558, 5.12], [6.442, 2.048, 5.28], [10.541, 10.45, 9.647], [9.28, 6.788, 6.528], [10.68, 7.414, 9.582], [6.016, 10.703, 2.112], [7.964, 11.502, 0.304], [6.359, 4.626, 4.282], [11.279, 11.301, 0.983], [9.735, 2.615, 0.321], [1.739, 7.336, 3.995], [2.456, 3.002, 6.375], [10.149, 7.143, 3.651], [4.627, 3.217, 0.042], [1.112, 2.687, 1.458], [7.817, 8.91, 8.733], [5.998, 4.916, 10.333], [10.696, 9.806, 5.623], [3.652, 5.021, 9.273], [3.511, 4.808, 3.697], [9.186, 8.801, 0.585], [5.274, 2.878, 7.853], [8.755, 1.4, 4.206], [0.121, 4.987, 6.922], [6.162, 6.988, 8.02], [11.353, 0.448, 3.949], [8.776, 0.536, 8.246], [2.14, 5.126, 1.431], [0.421, 4.742, 10.0], [0.584, 1.353, 10.065], [9.03, 5.434, 11.26], [1.827, 10.365, 10.597], [11.527, 6.719, 1.173], [10.191, 2.936, 8.741], [4.635, 7.327, 10.101], [6.56, 9.072, 11.514], [0.815, 4.043, 3.955], [1.397, 9.172, 1.721], [4.989, 11.223, 10.335], [2.164, 7.388, 11.453], [8.711, 3.833, 5.672], [3.849, 7.645, 1.854], [9.082, 4.379, 2.856], [3.117, 2.138, 3.508], [4.526, 5.54, 6.555], [7.384, 8.168, 2.48], [3.331, 2.249, 9.633], [0.149, 1.108, 6.996], [3.566, 11.399, 1.117], [6.418, 5.757, 1.211], [4.882, 10.13, 4.887], [1.924, 10.489, 4.281], [6.482, 2.149, 10.128]], "Ta": [[2.193, 3.652, 2.779], [7.614, 9.776, 1.308], [4.286, 6.629, 8.2], [4.908, 3.378, 9.728]]}}, "run_times": ["melt and quench on the learned potential PET-MAD-S 1.6 (with VASP's single points, to correct its pressure), 6 runs (99 to 102 atoms): 8,714 to 13,717 s each on 4 vCPUs (AMD EPYC).", "r²SCAN+rVV10 relaxation in VASP, 6 runs (99 to 102 atoms): 1,075 to 5,423 s each on 16 vCPUs (AMD EPYC, Intel Xeon).", "r²SCAN response to a field in VASP, 4 runs (99 to 102 atoms): 2,634 to 5,373 s each on 16 vCPUs (AMD EPYC, Intel Xeon).", "r²SCAN+rVV10 force constants in VASP, 4 runs (99 to 102 atoms): 1,375 to 2,085 s each on 16 vCPUs (AMD EPYC, Intel Xeon).", "r²SCAN+rVV10 elastic constants in VASP, 6 runs (99 to 102 atoms): 2,200 to 9,377 s each on 16 vCPUs (AMD EPYC, Intel Xeon).", "HSE06 levels in VASP, 4 runs (99 to 102 atoms): 297 to 627 s each on 16 vCPUs (AMD EPYC, Intel Xeon).", "r²SCAN optical spectrum in VASP, 4 runs (99 to 102 atoms): 966 to 1,957 s each on 16 vCPUs (AMD EPYC, Intel Xeon)."]}